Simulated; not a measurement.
{"formula": "Na2GaAs2", "space_group": "C2/m", "property": "Bader charges", "method": {"name": "r²SCAN, with Bader's analysis of the density", "program": "our DFT code", "known_error": "In our tests on over 100 crystals, our DFT code's and VASP's mean charges of an element differed by 0.01 e in the median, and by about 0.3 e at most, in perchlorates, where our DFT code's match a calculation with all the electrons."}, "notes": ["Sites are numbered by element in the order of the structure's list, and are given only where an element's atoms differ by 0.05 e or more.", "A Bader charge is not an oxidation state: in a salt it's usually smaller, and in an alloy it also counts how the atoms share the space.", "Our own script averages the atoms' charges, and gives any maximum of the density on a bond between two like atoms of a non-metal or metalloid to those atoms.", "Electrons between the atoms, as in an electride, count as an atom's unless the density has a maximum there."], "caution": "The crystal's structure or ground state is in some doubt; see the notes after the results.", "structure": {"cell": {"a": 12.787, "b": 4.22, "c": 9.972, "beta": 120.21}, "sites": [["Na", "4i", 0.0248, 0, 0.1768], ["Na", "4i", 0.1527, 0, 0.586], ["Ga", "4i", 0.304, 0, 0.1442], ["As", "4i", 0.3279, 0, 0.9079], ["As", "4i", 0.488, 0, 0.6181]], "relaxed_in": "r²SCAN", "starting_structure": "a calculated one from the Alexandria database"}, "values": {"mean_charges_e": {"Na": 0.83, "Ga": 0.54, "As": -1.1}, "charges_of_unlike_sites_e": {"As1": -1.14, "As2": -1.07}, "mean_basin_volumes_Å3": {"Na": 10.5, "Ga": 18.6, "As": 38.4}}, "ground_state": {"method": "r²SCAN", "program": "our DFT code", "energy_above_hull_meV_per_atom": 77, "magnetic_order": "none"}, "notes_on_the_results": {"notes": ["The remaining notes are on the crystal's structure and ground state.", "The ground state's bands, in r²SCAN, touch or overlap only slightly, and that functional can close a real gap."]}, "run_times": {"this_property": ["Our DFT code, r²SCAN single point with Bader charges (10 atoms, 400 k-points): 17 s on 16 vCPUs (Intel Xeon)."]}}